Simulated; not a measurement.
{"formula": "BaCaAs2", "space_group": "P-6m2", "property": "lattice thermal conductivity", "of": {"temperature_K": 600}, "method": {"name": "the phonons' Boltzmann equation with three-phonon, four-phonon and isotope scattering, and wave-like tunnelling between branches, on forces from r²SCAN+rVV10", "program": "The DFT code, phono3py 4.13 and FourPhonon 1.3, with our own scripts for the force constants", "known_error": "In our test of r²SCAN near 300 K on 7 crystals with such strongly damped phonons, it was typically a factor of 1.4 from the measured value, and mostly too low."}, "notes": ["Ba and Ca are ordered here on sites with like surroundings, over which a real sample may mix them at random. The conductivity is the ordered model's. Scattering by disorder is left out, so the disordered alloy's may be several times lower, above all where it mixes unlike masses.", "The conductivity is a mean over directions, for the perfect lattice as it is at 0 K, whether or not that survives to this temperature.", "The force constants were fitted to the forces in 108 randomly displaced supercells, without the long-range forces of Born charges, for which the crystal's gap in r²SCAN+rVV10 is too narrow.", "The strongest bonds set the cubic forces' share, which says little of a loosely held atom.", "The carriers' medians are weighted by the heat that each mode carries, and that of the free path needn't be the product of the other two. These medians follow whichever modes still carry the heat, so more scattering can raise them.", "Branches are counted from the lowest at each wavevector.", "The phonons' mesh has 3,757 wavevectors, and a listed mode's share of the heat is that of all its equivalent wavevectors together. The modes nearest Γ also stand for the longer waves that the mesh misses, so their shares, and those of the lowest frequencies, depend on the mesh.", "Tunnelling between branches is in the conductivity, and is left out of the shares of the heat and of the medians.", "Wavevectors q are in the reciprocal axes of the conventional cell."], "caution": "Some of these results are doubtful; see the notes after them.", "values": {"conductivity_W_per_m_K": 2.1, "conductivity_by_axis_W_per_m_K": {"a": 2.1, "b": 2.1, "c": 2.1}, "isotopically_pure_conductivity_W_per_m_K": 2.1, "conductivity_in_100_nm_grains_W_per_m_K": 1.7, "conductivity_by_axis_within_one_100_nm_grain_W_per_m_K": {"a": 1.6, "b": 1.6, "c": 1.7}, "frequency_below_which_heat_is_carried_in_100_nm_grains_cm-1": {"50%": 59, "90%": 98}, "percent_of_heat_by_the_lowest_three_branches_in_100_nm_grains": 83, "lattice_thermal_diffusivity_mm2_per_s": 1.6, "isochoric_heat_capacity_MJ_per_m3_K": 1.32, "heat_carriers": {"median_free_path_nm": 16, "median_speed_km_per_s": 2.1, "median_lifetime_ps": 6.8, "percent_of_heat_capacity_that_carries_half_the_heat": 2.6}, "frequency_below_which_heat_is_carried_cm-1": {"50%": 53, "90%": 93}, "percent_of_heat_by_frequency_cm-1": {"0 to 20": 14, "20 to 40": 19, "40 to 60": 27, "60 to 80": 24, "80 to 100": 10, "100 to 120": 5, "over 120": 3}, "percent_of_heat_by_branch": {"1": 32, "2": 25, "3": 30, "4": 5, "5": 5, "6": 2, "7 to 12": 3}, "modes_that_carry_the_most_heat": [{"branch": 3, "at": "q = (1/17, 0, 0)", "equivalent_wavevectors": 6, "frequency_cm-1": 20, "speed_km_per_s": 4.1, "lifetime_ps": 49, "percent_of_heat": 4.1}, {"branch": 2, "at": "q = (1/17, 0, 1/13)", "equivalent_wavevectors": 12, "frequency_cm-1": 16, "speed_km_per_s": 2.4, "lifetime_ps": 63, "percent_of_heat": 3.0}, {"branch": 1, "at": "q = (1/17, 0, 0)", "equivalent_wavevectors": 6, "frequency_cm-1": 11, "speed_km_per_s": 2.2, "lifetime_ps": 81, "percent_of_heat": 1.9}, {"branch": 3, "at": "q = (0, 0, 1/13)", "equivalent_wavevectors": 2, "frequency_cm-1": 18, "speed_km_per_s": 4.3, "lifetime_ps": 59, "percent_of_heat": 1.6}, {"branch": 3, "at": "q = (2/17, 1/17, 1/13)", "equivalent_wavevectors": 24, "frequency_cm-1": 53, "speed_km_per_s": 3.7, "lifetime_ps": 9.0, "percent_of_heat": 1.4}, {"branch": 3, "at": "q = (1/17, 0, 1/13)", "equivalent_wavevectors": 12, "frequency_cm-1": 26, "speed_km_per_s": 4.2, "lifetime_ps": 8.4, "percent_of_heat": 1.2}, {"branch": 1, "at": "q = (1/17, 0, 1/13)", "equivalent_wavevectors": 12, "frequency_cm-1": 15, "speed_km_per_s": 2.4, "lifetime_ps": 24, "percent_of_heat": 1.1}, {"branch": 3, "at": "q = (2/17, 0, 0)", "equivalent_wavevectors": 6, "frequency_cm-1": 39, "speed_km_per_s": 4.0, "lifetime_ps": 20, "percent_of_heat": 1.0}], "heat_capacity_weighted_anharmonic_linewidth_percent_of_frequency": 4.6, "cubic_forces_at_classical_thermal_displacements_percent_of_harmonic": 30, "four_phonon_percent_of_heat_carrying_phonons_scattering": 12, "tunnelling_percent_of_conductivity": 3}, "structure": {"cell": {"a": 4.751, "c": 6.362}, "sites": [["Ba", "1a", 0, 0, 0], ["Ca", "1d", "1/3", "2/3", 0.5], ["As", "2i", "2/3", "1/3", 0.3019]], "relaxed_in": "r²SCAN+rVV10", "starting_structure": "a calculated one from the Open Quantum Materials Database"}, "ground_state": {"method": "r²SCAN+rVV10", "program": "dft", "energy_above_hull_meV_per_atom": 2, "magnetic_order": "none"}, "notes_on_the_results": {"notes": ["The conductivity would be 14% higher without four-phonon scattering, and 1% lower in the relaxation-time approximation.", "Our own correction for the longest sound waves, which phono3py's mesh samples poorly, gives 6% of the conductivity.", "The grains' walls are taken to scatter every phonon. The conductivity in grains includes 0.07 W/(m K) of tunnelling, which was calculated again with the walls' scattering added to the modes' widths. The values by axis within one grain include tunnelling.", "Tunnelling isn't calculated again for the mean values without four-phonon scattering and with one isotope of each element, but is held at 0.07 W/(m K).", "By the fitted force constants, the lowest optical mode at Γ is 102 cm⁻¹, moving the atoms mostly perpendicular to c, with 100% of its kinetic energy on As; and the lowest mode of the waves that double the cell, at M, is 60 cm⁻¹, moving the atoms mostly perpendicular to c, with 50% of its kinetic energy on Ba and 44% on As. A mode can be low because its atoms are heavy, so these shares needn't show which atom is held most loosely.", "At 600 K its phonons are strongly damped. Heat then also shifts their frequencies, which is left out, and can change the value by a third or more.", "A separate calculation of its harmonic spectrum, by frozen waves, found no imaginary mode at its own wavevectors.", "The remaining notes are on the crystal's structure and ground state.", "In r²SCAN+rVV10, a gap as narrow as this crystal's is often half the real one, or less."]}, "run_times": {"this_property": ["Drawing of randomly displaced supercells: 1 s on 4 vCPUs (AMD EPYC).", "r²SCAN+rVV10 single point, 112 runs: from 7 s (16 atoms, 3×3×3 k-mesh) to 46 s (32 atoms, 60 k-points) on 16 vCPUs (AMD EPYC), summing to 30 min.", "phono3py and FourPhonon, phonon Boltzmann transport with three-phonon scattering and randomly sampled four-phonon processes, after a fit of force constants to given forces (4 atoms, 3,757 three-phonon q-points): 5.5 min on 16 vCPUs (AMD EPYC).", "Together these used 9.5 vCPU-hours."]}}